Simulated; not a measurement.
{"material": "NiAl(110) on Li-ended LiAlO₂(101) (γ-LiAlO₂ structure)", "family": "metal films on oxides and halides", "design": {"metal": "NiAl(110)", "substrate": "LiAlO2(101):Li"}, "interface": "NiAl(110) on Li-ended LiAlO₂(101) (γ-LiAlO₂ structure)", "metal_structure": "caesium chloride", "model": "A clean film on a clean face, at 0 K. It is strained to a common cell with at least six of its atoms to a layer, and never to a smaller one or a multiple of that, even where the two lattices match, so it usually meets the face at many different sites. The work of adhesion is the work to part them, or twice the metal's surface energy if that is less. The contact angle follows from it by the Young–Dupré equation.", "method": "r²SCAN+rVV10 with PAW at 450 eV, in the DFT code. The learned potential PET-MAD searched for the face's reconstruction and the film's placing, and DFT relaxed the lowest that it found, with the ceramic's lower half held and the film's outer layers rigid. There is no dipole correction. Each material's crystal and surface energy, and an insulator's band edges, were calculated once beforehand, and aren't among this design's timed runs.", "check_against_measurements": {"summary": "The work of adhesion was compared with published wetting, mostly read at second hand (Harding 1970, Ogino 1973, Li 1992, Gladkikh 2015, and others). Nearly all is of liquid drops, whose works were divided by 0.78, the median ratio of the liquids' measured tensions to the calculated surface energies. On 46 pairs, changes were 0.73 J/m² off, against 0.84 for predicting none, but changes of substrate alone were no better than predicting none, and Fe, Co and Ni on silica came out about 1 J/m² too low. So the least change is supported only for a change of metal. A single contact angle, fitted to all pairs, does better, at 0.60. Pairs that reacted in the laboratory were left out, though some are allowed here, such as Ti on MgO. The angle was not scored, and the height and the barrier are unchecked. Three pairs that were found later, on Y₂O₃ and BaTiO₃, were missed by 0.4 to 0.6 J/m², and leave those figures nearly as they are. Only 16 of the listed crystals were compared, so the rest are unchecked, as are films of Sb, Bi and compounds.", "properties": {"work of adhesion": {"bar": "missed, with an error in a change of 0.73 J/m² where at most 0.45 was allowed, and 73% of signs right where 80% were needed", "least_change_taken_as_resolved": "0.8 J/m²"}}, "failed": {"a work of adhesion's change between two substrates": "an error in a change of 0.68 J/m², against a bar of 0.45 and 0.60 for predicting no change"}}, "warnings": ["This face's ending names its highest atoms, or an ionic crystal's highest cation, which needn't make up its whole outer plane.", "The film is perfectly ordered, and none of its elements is let gather at a face. Its contact angle is only formal."], "work_of_adhesion_J_per_m2": 0.77, "work_to_part_J_per_m2": 0.77, "work_to_part_before_sides_relax_J_per_m2": 1.55, "work_to_part_by_PET_MAD_J_per_m2": 0.51, "given_back_as_sides_relax_J_per_m2": {"film": 0.23, "ceramic": 0.55}, "contact_angle_degrees": 128, "metal_surface_energy_J_per_m2": 2.0, "ceramic_surface_energy_mean_of_both_faces_J_per_m2": 1.73, "first_layer_above_highest_ceramic_atom_angstrom": 2.08, "first_layer_to_nearest_ceramic_atom": {"Al–O": {"least_angstrom": 1.82, "mean_angstrom": 3.09, "film_atoms": 11, "film_atoms_near_the_least": 3, "near_means_within_angstrom": 0.35}, "Al–Al": {"least_angstrom": 3.24, "mean_angstrom": 4.2, "film_atoms": 11, "film_atoms_near_the_least": 3, "near_means_within_angstrom": 0.35}, "Al–Li": {"least_angstrom": 2.7, "mean_angstrom": 2.92, "film_atoms": 11, "film_atoms_near_the_least": 8, "near_means_within_angstrom": 0.35}, "Ni–O": {"least_angstrom": 2.75, "mean_angstrom": 3.38, "film_atoms": 11, "film_atoms_near_the_least": 2, "near_means_within_angstrom": 0.35}, "Ni–Al": {"least_angstrom": 3.96, "mean_angstrom": 4.46, "film_atoms": 11, "film_atoms_near_the_least": 3, "near_means_within_angstrom": 0.35}, "Ni–Li": {"least_angstrom": 2.46, "mean_angstrom": 2.98, "film_atoms": 11, "film_atoms_near_the_least": 4, "near_means_within_angstrom": 0.35}}, "in_the_top_angstrom_of_a_cell_of_the_bare_face": "2 Li and 2 O", "area_angstrom2": 124.7, "film_principal_strains": [0.0444, -0.06], "angle_as_laid_between_film_shortest_in_plane_bond_and_face_shortest_repeat_degrees": 27.6, "k_mesh": [3, 2, 1], "electron_barrier_with_HSE06_edges_eV": 2.61, "ceramic_HSE06_gap_on_its_mesh_eV": 6.59, "barrier_range_over_the_middle_atoms_eV": 0.51, "barrier_definition": "The bulk's HSE06 conduction edge, lined up on the electrostatic potential at the slab's middle atoms, less the slab's r²SCAN+rVV10 Fermi level. The range is the span of those atoms' line-ups. That span is between single sites of a thin, relaxed slab, and isn't the mean's error. In 173 test designs the innermost atoms alone moved the mean by at most about 0.25 eV.", "bulk_HSE06_and_r2SCAN_edges_seconds_on_16_CPUs": 29, "crystals": ["LiAlO₂ is indexed in P41212, with a = 5.143 Å, c = 6.233 Å, as DFT relaxed it. It started from the Crystallography Open Database's entry 4002659, which PET-MAD relaxed first.", "NiAl is indexed in Pm-3m, with a = 2.857 Å, as DFT relaxed it. It started from the Crystallography Open Database's entry 9008802, which PET-MAD relaxed first."], "structure_relaxed_by_PET_MAD": {"cell_angstrom": [[-8.081, 5.143, 0.0], [-8.081, -10.285, 0.0], [0.0, 0.0, 30.779]], "elements": ["O", "O", "O", "Al", "Al", "Al", "O", "O", "O", "O", "O", "O", "Al", "Al", "Al", "Al", "Al", "Al", "O", "O", "O", "O", "O", "O", "Al", "Al", "Al", "O", "O", "O", "Li", "Li", "Li", "O", "O", "O", "Li", "Li", "Li", "Li", "Li", "Li", "O", "O", "O", "Li", "Li", "Li", "O", "O", "O", "Al", "Al", "Al", "O", "O", "O", "O", "O", "O", "Al", "Al", "Al", "Al", "Al", "Al", "O", "O", "O", "O", "O", "O", "Al", "Al", "Al", "O", "O", "O", "Li", "Li", "Li", "O", "O", "O", "Li", "Li", "Li", "Li", "Li", "Li", "O", "O", "O", "Li", "Li", "Li", "O", "O", "O", "Al", "Al", "Al", "O", "O", "O", "O", "O", "O", "Al", "Al", "Al", "Al", "Al", "Al", "O", "O", "O", "O", "O", "O", "Al", "Al", "Al", "O", "O", "O", "Li", "Li", "Li", "O", "O", "O", "Li", "Li", "Li", "Li", "Li", "Li", "O", "O", "O", "Li", "Li", "Li", "Al", "Al", "Al", "Al", "Al", "Al", "Al", "Al", "Al", "Al", "Al", "Ni", "Ni", "Ni", "Ni", "Ni", "Ni", "Ni", "Ni", "Ni", "Ni", "Ni", "Al", "Al", "Al", "Al", "Al", "Al", "Al", "Al", "Al", "Al", "Al", "Ni", "Ni", "Ni", "Ni", "Ni", "Ni", "Ni", "Ni", "Ni", "Ni", "Ni", "Al", "Al", "Al", "Al", "Al", "Al", "Al", "Al", "Al", "Al", "Al", "Ni", "Ni", "Ni", "Ni", "Ni", "Ni", "Ni", "Ni", "Ni", "Ni", "Ni", "Al", "Al", "Al", "Al", "Al", "Al", "Al", "Al", "Al", "Al", "Al", "Ni", "Ni", "Ni", "Ni", "Ni", "Ni", "Ni", "Ni", "Ni", "Ni", "Ni"], "positions_angstrom": [[-13.043, -3.844, 5.5], [-4.962, 1.299, 5.5], [-4.962, -3.844, 5.5], [-14.522, -4.403, 6.029], [-6.441, 0.74, 6.029], [-6.441, -4.403, 6.029], [-7.016, -5.974, 5.919], [-7.016, 4.312, 5.919], [-7.016, -0.831, 5.919], [-10.341, -4.246, 6.5], [-2.26, 0.896, 6.5], [-10.341, 0.896, 6.5], [-10.308, -0.763, 6.811], [-10.308, -5.906, 6.811], [-2.227, -0.763, 6.811], [-11.905, -3.437, 6.714], [-3.824, 1.706, 6.714], [-3.824, -3.437, 6.714], [-11.701, -1.706, 6.876], [-11.701, -6.849, 6.876], [-3.62, -1.706, 6.876], [-7.287, -8.594, 7.191], [-7.287, 1.692, 7.191], [-7.287, -3.451, 7.191], [-7.358, -6.844, 7.348], [-7.358, 3.442, 7.348], [-7.358, -1.701, 7.348], [-9.054, -1.447, 7.739], [-9.054, -6.59, 7.739], [-9.054, 3.696, 7.739], [-9.127, -3.544, 7.747], [-9.127, -8.687, 7.747], [-9.127, 1.598, 7.747], [-12.467, -4.056, 8.312], [-4.386, 1.087, 8.312], [-4.386, -4.056, 8.312], [-12.678, -0.965, 8.351], [-12.678, -6.108, 8.351], [-4.598, -0.965, 8.351], [-14.236, -3.502, 8.861], [-6.155, 1.641, 8.861], [-6.155, -3.502, 8.861], [-6.369, -6.605, 8.8], [-6.369, 3.68, 8.8], [-6.369, -1.463, 8.8], [-9.802, -1.612, 9.482], [-9.802, -6.755, 9.482], [-1.721, -1.612, 9.482], [-9.837, -3.651, 9.534], [-9.837, -8.794, 9.534], [-9.837, 1.491, 9.534], [-11.473, -4.231, 9.764], [-3.392, 0.911, 9.764], [-3.392, -4.231, 9.764], [-11.474, -0.849, 9.971], [-11.474, -5.992, 9.971], [-3.394, -0.849, 9.971], [-15.194, -4.277, 10.343], [-7.113, 0.866, 10.343], [-7.113, -4.277, 10.343], [-6.919, -6.032, 10.374], [-6.919, 4.253, 10.374], [-6.919, -0.89, 10.374], [-8.608, -3.472, 10.778], [-8.608, -8.615, 10.778], [-8.608, 1.671, 10.778], [-8.402, -1.718, 10.824], [-8.402, -6.861, 10.824], [-8.402, 3.424, 10.824], [-12.164, -3.424, 11.161], [-4.084, 1.718, 11.161], [-4.084, -3.424, 11.161], [-12.158, -1.671, 11.372], [-12.158, -6.813, 11.372], [-4.077, -1.671, 11.372], [-5.706, -6.228, 11.659], [-13.787, -6.211, 11.65], [-5.699, -1.064, 11.632], [-13.795, -4.188, 11.846], [-5.747, 0.987, 11.814], [-5.737, -4.19, 11.758], [-9.177, -4.081, 12.335], [-9.11, -9.178, 12.375], [-9.168, 1.095, 12.36], [-9.32, -0.939, 12.353], [-9.339, -6.13, 12.371], [-1.223, -0.959, 12.366], [-10.974, -3.582, 12.852], [-2.872, 1.637, 12.761], [-2.88, -3.518, 12.78], [-11.134, -1.506, 12.8], [-11.171, -6.621, 12.822], [-3.028, -1.473, 12.762], [-6.483, -6.798, 13.337], [-6.5, 3.571, 13.359], [-6.572, -1.69, 13.165], [-14.52, -3.648, 13.612], [-6.546, 1.574, 13.465], [-6.543, -3.631, 13.365], [-8.136, -4.264, 13.747], [-8.086, -9.382, 13.802], [-8.158, 0.978, 13.809], [-8.093, -0.803, 14.039], [-8.078, -6.011, 14.003], [-8.152, 4.299, 14.05], [-11.857, -4.315, 14.469], [-3.828, 0.925, 14.25], [-3.803, -4.29, 14.3], [-11.647, -0.892, 14.344], [-11.679, -6.084, 14.431], [-3.657, -0.849, 14.269], [-13.346, -3.518, 14.944], [-5.335, 1.716, 14.758], [-5.331, -3.474, 14.655], [-13.01, -1.768, 15.045], [-13.212, -6.822, 14.895], [-5.134, -1.712, 14.642], [-8.869, -3.478, 15.162], [-8.743, -8.566, 15.217], [-8.838, 1.784, 15.252], [-8.805, -1.718, 15.436], [-8.74, -6.812, 15.448], [-8.95, 3.563, 15.467], [-10.432, -1.06, 15.615], [-10.389, -6.291, 15.589], [-2.507, -0.963, 15.563], [-10.438, -4.401, 15.898], [-2.352, 1.018, 15.552], [-10.479, 0.961, 15.807], [-13.912, -4.098, 16.516], [-5.885, 0.873, 16.151], [-6.021, -4.043, 16.111], [-5.886, -5.842, 16.306], [-14.197, -6.123, 16.521], [-6.461, -0.698, 15.401], [-3.572, -6.962, 16.829], [-4.455, 0.091, 16.981], [-6.348, -2.529, 17.033], [-7.661, -6.37, 16.782], [-8.21, 4.257, 16.919], [-7.676, -1.317, 16.681], [-7.749, -4.4, 16.519], [-7.764, -9.238, 16.725], [-7.666, 0.697, 16.766], [-19.526, -9.846, 19.115], [-15.319, -1.45, 18.545], [-13.598, -3.789, 18.293], [-17.159, -5.698, 18.509], [-20.921, -7.509, 19.212], [-24.73, -9.341, 19.218], [-18.697, -3.332, 19.079], [-22.402, -5.16, 19.212], [-18.064, -12.136, 19.156], [-20.227, -0.932, 19.116], [-15.752, -7.95, 19.186], [-16.944, -10.013, 19.263], [-20.72, -11.977, 19.156], [-11.115, -3.937, 19.151], [-14.65, -5.789, 19.316], [-18.365, -7.702, 19.267], [-22.125, -9.647, 19.207], [-16.183, -3.577, 19.296], [-19.796, -5.41, 19.249], [-23.574, -7.244, 19.219], [-17.729, -1.172, 19.278], [-21.302, -3.049, 19.235], [-17.659, -8.884, 21.232], [-21.359, -10.767, 21.187], [-19.897, -13.087, 21.175], [-15.442, -4.678, 21.252], [-19.123, -6.562, 21.231], [-22.824, -8.429, 21.186], [-16.946, -2.348, 21.209], [-20.577, -4.221, 21.207], [-24.28, -6.082, 21.209], [-18.432, 0.013, 21.205], [-13.957, -7.024, 21.222], [-18.788, -10.987, 21.243], [-14.373, -2.579, 21.116], [-12.882, -4.894, 21.223], [-16.562, -6.754, 21.154], [-20.234, -8.674, 21.253], [-23.908, -10.557, 21.184], [-18.02, -4.469, 21.225], [-21.694, -6.331, 21.27], [-25.405, -8.175, 21.257], [-19.489, -2.119, 21.224], [-15.076, -9.124, 21.271], [-19.497, -9.824, 23.259], [-15.09, -1.409, 23.259], [-13.621, -3.747, 23.259], [-17.294, -5.617, 23.259], [-20.967, -7.487, 23.259], [-24.64, -9.357, 23.259], [-18.763, -3.279, 23.259], [-22.436, -5.149, 23.259], [-18.028, -12.162, 23.259], [-20.232, -0.942, 23.259], [-15.824, -7.954, 23.259], [-16.926, -10.058, 23.259], [-20.599, -11.928, 23.259], [-11.049, -3.98, 23.259], [-14.722, -5.851, 23.259], [-18.396, -7.721, 23.259], [-22.068, -9.591, 23.259], [-16.192, -3.513, 23.259], [-19.865, -5.383, 23.259], [-23.538, -7.253, 23.259], [-17.661, -1.175, 23.259], [-21.334, -3.045, 23.259], [-17.661, -8.889, 25.279], [-21.334, -10.76, 25.279], [-19.865, -13.097, 25.279], [-15.457, -4.682, 25.279], [-19.13, -6.552, 25.279], [-22.803, -8.422, 25.279], [-16.926, -2.344, 25.279], [-20.599, -4.214, 25.279], [-24.272, -6.084, 25.279], [-18.396, -0.007, 25.279], [-13.988, -7.019, 25.279], [-18.763, -10.993, 25.279], [-14.355, -2.578, 25.279], [-12.886, -4.916, 25.279], [-16.559, -6.786, 25.279], [-20.232, -8.656, 25.279], [-23.905, -10.526, 25.279], [-18.028, -4.448, 25.279], [-21.701, -6.318, 25.279], [-25.374, -8.188, 25.279], [-19.497, -2.11, 25.279], [-15.09, -9.123, 25.279]]}, "structure_relaxed_by_DFT": {"cell_angstrom": [[-8.081, 5.143, 0.0], [-8.081, -10.285, 0.0], [0.0, 0.0, 30.779]], "elements": ["O", "O", "O", "Al", "Al", "Al", "O", "O", "O", "O", "O", "O", "Al", "Al", "Al", "Al", "Al", "Al", "O", "O", "O", "O", "O", "O", "Al", "Al", "Al", "O", "O", "O", "Li", "Li", "Li", "O", "O", "O", "Li", "Li", "Li", "Li", "Li", "Li", "O", "O", "O", "Li", "Li", "Li", "O", "O", "O", "Al", "Al", "Al", "O", "O", "O", "O", "O", "O", "Al", "Al", "Al", "Al", "Al", "Al", "O", "O", "O", "O", "O", "O", "Al", "Al", "Al", "O", "O", "O", "Li", "Li", "Li", "O", "O", "O", "Li", "Li", "Li", "Li", "Li", "Li", "O", "O", "O", "Li", "Li", "Li", "O", "O", "O", "Al", "Al", "Al", "O", "O", "O", "O", "O", "O", "Al", "Al", "Al", "Al", "Al", "Al", "O", "O", "O", "O", "O", "O", "Al", "Al", "Al", "O", "O", "O", "Li", "Li", "Li", "O", "O", "O", "Li", "Li", "Li", "Li", "Li", "Li", "O", "O", "O", "Li", "Li", "Li", "Al", "Al", "Al", "Al", "Al", "Al", "Al", "Al", "Al", "Al", "Al", "Ni", "Ni", "Ni", "Ni", "Ni", "Ni", "Ni", "Ni", "Ni", "Ni", "Ni", "Al", "Al", "Al", "Al", "Al", "Al", "Al", "Al", "Al", "Al", "Al", "Ni", "Ni", "Ni", "Ni", "Ni", "Ni", "Ni", "Ni", "Ni", "Ni", "Ni", "Al", "Al", "Al", "Al", "Al", "Al", "Al", "Al", "Al", "Al", "Al", "Ni", "Ni", "Ni", "Ni", "Ni", "Ni", "Ni", "Ni", "Ni", "Ni", "Ni", "Al", "Al", "Al", "Al", "Al", "Al", "Al", "Al", "Al", "Al", "Al", "Ni", "Ni", "Ni", "Ni", "Ni", "Ni", "Ni", "Ni", "Ni", "Ni", "Ni"], "positions_angstrom": [[-13.043, -3.844, 5.5], [-4.962, 1.299, 5.5], [-4.962, -3.844, 5.5], [-14.522, -4.403, 6.029], [-6.441, 0.74, 6.029], [-6.441, -4.403, 6.029], [-7.016, -5.974, 5.919], [-7.016, 4.312, 5.919], [-7.016, -0.831, 5.919], [-10.341, -4.246, 6.5], [-2.26, 0.896, 6.5], [-10.341, 0.896, 6.5], [-10.308, -0.763, 6.811], [-10.308, -5.906, 6.811], [-2.227, -0.763, 6.811], [-11.905, -3.437, 6.714], [-3.824, 1.706, 6.714], [-3.824, -3.437, 6.714], [-11.701, -1.706, 6.876], [-11.701, -6.849, 6.876], [-3.62, -1.706, 6.876], [-7.287, -8.594, 7.191], [-7.287, 1.692, 7.191], [-7.287, -3.451, 7.191], [-7.358, -6.844, 7.348], [-7.358, 3.442, 7.348], [-7.358, -1.701, 7.348], [-9.054, -1.447, 7.739], [-9.054, -6.59, 7.739], [-9.054, 3.696, 7.739], [-9.127, -3.544, 7.747], [-9.127, -8.687, 7.747], [-9.127, 1.598, 7.747], [-12.467, -4.056, 8.312], [-4.386, 1.087, 8.312], [-4.386, -4.056, 8.312], [-12.678, -0.965, 8.351], [-12.678, -6.108, 8.351], [-4.598, -0.965, 8.351], [-14.236, -3.502, 8.861], [-6.155, 1.641, 8.861], [-6.155, -3.502, 8.861], [-6.369, -6.605, 8.8], [-6.369, 3.68, 8.8], [-6.369, -1.463, 8.8], [-9.802, -1.612, 9.482], [-9.802, -6.755, 9.482], [-1.721, -1.612, 9.482], [-9.837, -3.651, 9.534], [-9.837, -8.794, 9.534], [-9.837, 1.491, 9.534], [-11.473, -4.231, 9.764], [-3.392, 0.911, 9.764], [-3.392, -4.231, 9.764], [-11.474, -0.849, 9.971], [-11.474, -5.992, 9.971], [-3.394, -0.849, 9.971], [-15.194, -4.277, 10.343], [-7.113, 0.866, 10.343], [-7.113, -4.277, 10.343], [-6.919, -6.032, 10.374], [-6.919, 4.253, 10.374], [-6.919, -0.89, 10.374], [-8.608, -3.472, 10.778], [-8.608, -8.615, 10.778], [-8.608, 1.671, 10.778], [-8.402, -1.718, 10.824], [-8.402, -6.861, 10.824], [-8.402, 3.424, 10.824], [-12.164, -3.424, 11.161], [-4.084, 1.718, 11.161], [-4.084, -3.424, 11.161], [-12.158, -1.671, 11.372], [-12.158, -6.813, 11.372], [-4.077, -1.671, 11.372], [-5.706, -6.229, 11.654], [-13.786, -6.207, 11.644], [-5.696, -1.06, 11.623], [-13.792, -4.19, 11.856], [-5.744, 0.987, 11.817], [-5.733, -4.192, 11.761], [-9.185, -4.095, 12.323], [-9.113, -9.177, 12.371], [-9.183, 1.097, 12.347], [-9.32, -0.933, 12.361], [-9.338, -6.133, 12.381], [-1.222, -0.96, 12.377], [-10.974, -3.575, 12.854], [-2.868, 1.643, 12.764], [-2.881, -3.504, 12.788], [-11.132, -1.508, 12.797], [-11.168, -6.622, 12.818], [-3.026, -1.468, 12.757], [-6.477, -6.798, 13.346], [-6.509, 3.578, 13.352], [-6.578, -1.689, 13.151], [-14.522, -3.651, 13.613], [-6.559, 1.59, 13.442], [-6.554, -3.625, 13.344], [-8.141, -4.261, 13.737], [-8.093, -9.378, 13.802], [-8.171, 0.99, 13.794], [-8.109, -0.794, 14.006], [-8.081, -6.01, 14.004], [-8.161, 4.302, 14.049], [-11.861, -4.31, 14.46], [-3.836, 0.936, 14.236], [-3.814, -4.283, 14.283], [-11.652, -0.884, 14.337], [-11.681, -6.082, 14.426], [-3.666, -0.841, 14.26], [-13.348, -3.519, 14.946], [-5.347, 1.724, 14.739], [-5.34, -3.464, 14.638], [-13.018, -1.766, 15.031], [-13.223, -6.812, 14.872], [-5.146, -1.703, 14.608], [-8.887, -3.468, 15.136], [-8.746, -8.563, 15.217], [-8.857, 1.789, 15.232], [-8.817, -1.705, 15.406], [-8.746, -6.81, 15.454], [-8.97, 3.564, 15.462], [-10.442, -1.051, 15.608], [-10.395, -6.288, 15.587], [-2.522, -0.96, 15.555], [-10.442, -4.392, 15.865], [-2.363, 1.022, 15.566], [-10.495, 0.979, 15.818], [-13.904, -4.093, 16.525], [-5.904, 0.884, 16.124], [-6.03, -4.031, 16.089], [-5.923, -5.834, 16.256], [-14.189, -6.134, 16.495], [-6.468, -0.692, 15.379], [-3.592, -6.926, 16.821], [-4.485, 0.126, 16.977], [-6.365, -2.518, 17.018], [-7.666, -6.352, 16.784], [-8.237, 4.255, 16.916], [-7.682, -1.308, 16.635], [-7.767, -4.366, 16.511], [-7.761, -9.268, 16.706], [-7.679, 0.682, 16.744], [-19.536, -9.856, 19.082], [-15.318, -1.446, 18.54], [-13.62, -3.796, 18.317], [-17.13, -5.706, 18.534], [-20.923, -7.513, 19.182], [-24.737, -9.341, 19.196], [-18.686, -3.347, 19.062], [-22.404, -5.175, 19.204], [-18.064, -12.149, 19.147], [-20.22, -0.947, 19.078], [-15.741, -7.979, 19.164], [-16.96, -10.023, 19.273], [-20.734, -11.982, 19.168], [-11.124, -3.947, 19.162], [-14.632, -5.824, 19.315], [-18.358, -7.719, 19.251], [-22.133, -9.656, 19.205], [-16.167, -3.577, 19.292], [-19.803, -5.413, 19.25], [-23.558, -7.267, 19.244], [-17.732, -1.178, 19.273], [-21.303, -3.06, 19.237], [-17.652, -8.883, 21.219], [-21.353, -10.775, 21.172], [-19.888, -13.088, 21.166], [-15.441, -4.687, 21.231], [-19.121, -6.573, 21.204], [-22.82, -8.443, 21.181], [-16.941, -2.358, 21.194], [-20.576, -4.23, 21.195], [-24.275, -6.088, 21.196], [-18.427, 0.008, 21.19], [-13.954, -7.03, 21.215], [-18.789, -10.98, 21.214], [-14.369, -2.585, 21.131], [-12.886, -4.893, 21.19], [-16.57, -6.754, 21.114], [-20.229, -8.683, 21.228], [-23.895, -10.576, 21.144], [-18.016, -4.479, 21.207], [-21.686, -6.343, 21.252], [-25.402, -8.181, 21.24], [-19.486, -2.124, 21.193], [-15.076, -9.127, 21.255], [-19.492, -9.828, 23.24], [-15.085, -1.412, 23.24], [-13.615, -3.75, 23.24], [-17.288, -5.62, 23.24], [-20.962, -7.49, 23.24], [-24.634, -9.36, 23.24], [-18.758, -3.282, 23.24], [-22.431, -5.152, 23.24], [-18.023, -12.165, 23.24], [-20.227, -0.945, 23.24], [-15.819, -7.957, 23.24], [-16.921, -10.061, 23.24], [-20.594, -11.931, 23.24], [-11.044, -3.984, 23.24], [-14.717, -5.854, 23.24], [-18.39, -7.724, 23.24], [-22.063, -9.594, 23.24], [-16.186, -3.516, 23.24], [-19.86, -5.386, 23.24], [-23.533, -7.256, 23.24], [-17.656, -1.178, 23.24], [-21.329, -3.048, 23.24], [-17.656, -8.892, 25.26], [-21.329, -10.762, 25.26], [-19.86, -13.1, 25.26], [-15.452, -4.685, 25.26], [-19.125, -6.555, 25.26], [-22.798, -8.425, 25.26], [-16.921, -2.347, 25.26], [-20.594, -4.217, 25.26], [-24.267, -6.087, 25.26], [-18.39, -0.01, 25.26], [-13.983, -7.022, 25.26], [-18.758, -10.996, 25.26], [-14.35, -2.581, 25.26], [-12.881, -4.918, 25.26], [-16.554, -6.789, 25.26], [-20.227, -8.659, 25.26], [-23.9, -10.529, 25.26], [-18.023, -4.451, 25.26], [-21.696, -6.321, 25.26], [-25.369, -8.191, 25.26], [-19.492, -2.113, 25.26], [-15.085, -9.126, 25.26]]}, "notes_on_the_results": {"warnings": ["Relaxed from where they part, the two sides would give 0.86 J/m². The work to part is less, since a side lies lower when it's relaxed as it was first made."]}, "run_times": ["search of a film's placings with PET-MAD (232 atoms): 398 s on 16 vCPUs (Intel Xeon).", "r²SCAN+rVV10 relaxation of a slab, 6 runs (88 to 232 atoms): 97 to 1,384 s each on 16 vCPUs (AMD EPYC, Intel Xeon).", "r²SCAN+rVV10 levels of a slab (232 atoms): 125 s on 16 vCPUs (AMD EPYC)."]}